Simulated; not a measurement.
{"formula": "Ba2FeRuO6", "space_group": "Fm-3m", "property": "refractive index and optical absorption", "method": {"name": "r²SCAN+U by independent particles, moved to HSE06's gap, without excitons, local fields, phonons or spin–orbit coupling", "program": "dft", "known_error": "We have no test on magnets, and in our tests on 54 other crystals with direct gaps over 1.2 eV, it missed the refractive index measured below the gap by 3% on average."}, "notes": ["The onsets share the error of HSE06's gap. In our tests on 44 magnetic insulators of 3d metals, HSE06 missed the measured gap, mostly an edge of absorption, by 0.7 eV on average, and was usually too wide.", "The remaining notes are on the crystal's structure and ground state.", "r²SCAN+U can choose the wrong magnetic order, or give one to a crystal that really has none."], "caution": "Some of these results are doubtful; see the notes after them.", "structure": {"cell": {"a": 8.026}, "sites": [["Ba", "8c", 0.25, 0.25, 0.25], ["Fe", "4a", 0, 0, 0], ["Ru", "4b", 0.5, 0.5, 0.5], ["O", "24e", 0.2544, 0, 0]], "relaxed_in": "r²SCAN+U (U = 2.5 eV on Fe)", "starting_structure": "a calculated one from the Alexandria database"}, "values": {"refractive_index_at_long_wavelengths": 2.53, "electronic_permittivity": 6.41, "refractive_index_at_589_nm": 2.81, "abbe_number": null, "onset_of_direct_absorption_at_1_per_μm_eV": 2.65, "onset_above_band_gap_eV": 0.34, "onset_of_direct_absorption_at_10_per_μm_eV": 2.79, "direct_absorption_at_589_nm_per_μm": 0, "efficiency_of_an_ideal_solar_cell_0.5_μm_thick_by_direct_absorption_percent": 10.5}, "ground_state": {"method": "r²SCAN+U", "program": "dft", "energy_above_hull_meV_per_atom": 0, "magnetic_order": "antiferromagnetic"}, "notes_on_the_results": {"notes": ["Every transition is moved up by 1.21 eV, which makes the least direct gap 2.31 eV, as in HSE06. That is also its band gap.", "The transition across r²SCAN+U's least direct gap is forbidden or nearly so: its Kane energy 2|p|²/m is under 0.01 eV. The first transition at that point whose mean Kane energy is 1 eV or more lies 2.19 eV higher.", "Direct absorption that is under 1 per μm, but can still matter in a thick piece, begins at the least direct gap of 2.31 eV.", "Some polarisation reaches 1 per μm at 2.44 eV, and at 2.67 eV all of them do, a spread of 0.23 eV.", "Up to 9 eV, the mean ε₂, smoothed, has peaks of 7.7 at 2.9 eV, 10 at 4.5 eV, 4.0 at 5.9 eV and 4.0 at 7.4 eV.", "The mean index rises by 0.4052 from 656 to 486 nm, for an Abbe number of 4.5, which doesn't count, since the crystal absorbs at or near those wavelengths.", "Sunlight (AM1.5G) offers 8.8 mA/cm² above the band gap of 2.31 eV, of which a film 500 nm thick on a mirror, with no reflection at its front, absorbs 5.7. With only the radiative loss of a perfect absorber with that gap, a film's efficiency would be 10.5%. That is as uncertain as the absorption near the edge.", "The shift exceeds the gap that it corrects, so the strength of the absorption near the edge is uncertain. Where that absorption is strong, the index is uncertain too, even at long wavelengths. In a magnet one shift for all transitions is crude, and those within an ion's own shell, which colour many such crystals, are missing. Its magnetic order, with its orbitals, has less symmetry than the given structure, and so adds to any difference between polarisations. Domains, or warmth, would average that part out.", "The order of its spins splits polarisations that the given structure makes alike, so the spread of the onsets is unsure, and the birefringence may owe something to that order.", "HSE06 can hold up moments and open a false gap in a compound of a 4d or 5d metal that is really a metal, as many ruthenates and molybdates are.", "The remaining notes are on the crystal's structure and ground state.", "In its magnetic order, a distortion shifts atoms by up to 0.05 Å, which is averaged out in the structure that is given.", "The crystal has moments on Ru, which has no U, and in our tests on such compounds the gap in r²SCAN+U was typically a third of HSE06's.", "The ground state leaves out spin–orbit coupling, which is strong on Ru, and can change or remove the moments, and with them the order and any gap."]}, "run_times": {"this_property": ["HSE06 single point with band energies (20 atoms, 32 k-points, bands at 1 k-point, spin-polarised): 59 s on 16 vCPUs (AMD EPYC).", "r²SCAN+U single point with independent-particle optics, 2 runs (20 atoms, 196 k-points, spin-polarised): 59 s (1 k-point for the optics, 66 empty bands) and 13 min (98 empty bands) on 16 vCPUs (AMD EPYC).", "Together these used 3.9 vCPU-hours."]}}